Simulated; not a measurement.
{"formula": "Ni4PtCu", "space_group": "Cmmm", "property": "electric field gradients and quadrupole couplings", "method": {"name": "r²SCAN", "program": "our DFT code", "known_error": "In our tests on 74 crystals, none a known magnet or with a U, 83 quadrupole couplings lay typically 10% from the measured ones, but small ones can be far off, and in four salts with nearly degenerate d orbitals Fe's Mössbauer splittings were mostly 1.6 to 3 times too large."}, "notes": ["The gradients are for atoms at rest. Vzz is the tensor's principal value of largest size. A coupling is the size of eQVzz/h, for the isotope's tabulated quadrupole moment Q (Stone, IAEA, INDC(NDS)-0833, 2021). A site's number counts its element's sites in the structure's order. The gradients are calculated with harder PAW data than usual, which can change the gradients at elements other than Pt by about a tenth.", "Spin–orbit coupling is left out, which can move the gradients at and beside Pt. In our tests it moved some heavy elements' by next to nothing, and Bi's in Bi₂Se₃ by over half.", "The gradient at Pt is what is left of large parts that cancel. In our repeats of gradients over 0.3 × 10²¹ V/m² that passed our other checks, our DFT code's and VASP's sizes differed by over a quarter at 3 of 36 sites of Pd and 12 of 55 of Pt.", "The gradients are those of the magnetic state, whose order, uneven filling of the orbitals or slight distortion can give a site a gradient or an asymmetry that the structure's symmetry forbids. Where it makes a site's atoms differ, the largest is given. An NQR line leaves out the hyperfine field of that order, which would split it.", "The remaining notes are on the crystal's structure and ground state.", "r²SCAN can give a metal moments that are too large, or that the real one lacks, and can choose the wrong order."], "caution": "Some of these results are doubtful; see the notes after them.", "values": {"sites": {"Ni1": {"Vzz_1e21_V_per_m2": -1.0, "asymmetry": 0.52, "isotope": "61Ni", "quadrupole_coupling_size_MHz": 3.92, "highest_NQR_line_MHz": 2.05}, "Ni2": {"Vzz_1e21_V_per_m2": 1.03, "asymmetry": 0.39, "isotope": "61Ni", "quadrupole_coupling_size_MHz": 4.03, "highest_NQR_line_MHz": 2.06}, "Cu": {"Vzz_1e21_V_per_m2": 2.24, "asymmetry": 0.18, "isotope": "63Cu", "quadrupole_coupling_size_MHz": 11.9, "highest_NQR_line_MHz": 6.0}}}, "structure": {"cell": {"a": 3.602, "b": 10.775, "c": 3.58}, "sites": [["Ni", "4i", 0, 0.3274, 0], ["Ni", "4j", 0, 0.1734, 0.5], ["Pt", "2a", 0, 0, 0], ["Cu", "2c", 0.5, 0, 0.5]], "relaxed_in": "r²SCAN", "starting_structure": "a calculated one from the Alexandria database"}, "ground_state": {"method": "r²SCAN", "program": "our DFT code", "energy_above_hull_meV_per_atom": 46, "magnetic_order": "ferromagnetic"}, "notes_on_the_results": {"notes": ["At Pt, a coarser mesh of k-points changes the gradient by 22%.", "By Löwdin's projections, Pt's d orbitals hold 9.15 electrons, and dxy + dx²−y² − (dxz + dyz)/2 − dz² is −0.03, with z along the axis of Vzz. These counts move charge from anions to cations, so they compare only between sites with like neighbours, and to about 0.03 electron. A positive imbalance makes Vzz more positive, but uneven p orbitals, which aren't counted, often outweigh it.", "The gradient at Ni1 and Ni2 is less sure than the known error says. In our repeats of gradients over 0.3 × 10²¹ V/m² that passed our other checks, our DFT code's and VASP's sizes differed by over a quarter at 17 of 48 sites of Ni and 12 of 44 of Ir, against 4% of all others.", "At Ni1, Ni2 and Cu, a coarser mesh of k-points may change the gradient by up to a quarter, or by 0.04 × 10²¹ V/m² where it is small."]}, "run_times": {"this_property": ["Our DFT code, r²SCAN single point with electric field gradients, 2 runs (6 atoms, spin-polarised, 800 eV cutoff): 2.0 min (2,700 k-points) and 3.5 min (5,760 k-points) on 16 vCPUs (AMD EPYC).", "Our DFT code, r²SCAN single point (6 atoms, 1,344 k-points, spin-polarised): 2.7 min on 4 vCPUs (AMD EPYC).", "Together these used 99 vCPU-minutes."]}}